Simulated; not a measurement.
{"formula": "Ni5ZnSe", "space_group": "P4/mmm", "property": "plasma frequency and Fermi velocity", "method": {"name": "r²SCAN", "program": "The DFT code and BoltzTraP2 26.3.1", "known_error": "In our tests on 28 metals, its plasma frequencies missed the measured ones by 13% in the median and were mostly too high, most of all in the magnets Fe and FeSn, at 1.7 and 2.6 times the measured."}, "notes": ["BoltzTraP2 interpolated the bands from 3800 irreducible k-points. The sums over the Fermi surface are at 300 K, without spin–orbit coupling. The plasma frequency is Drude's, unscreened. All electrons are taken to have one mean free path λ, which isn't calculated. Correlations that make electrons heavier are left out."], "structure": {"cell": {"a": 3.582, "c": 6.555}, "sites": [["Ni", "1a", 0, 0, 0], ["Ni", "4i", 0, 0.5, 0.2655], ["Zn", "1c", 0.5, 0.5, 0], ["Se", "1b", 0, 0, 0.5]], "relaxed_in": "r²SCAN", "starting_structure": "a calculated one from the Alexandria database"}, "values": {"plasma_frequency_eV": 1.85, "rms_fermi_velocity_1e5_m_per_s": 2.23, "resistivity_times_mean_free_path_1e-16_ohm_m2": 36.6, "lowest_plasma_frequency_eV": 1.74, "highest_plasma_frequency_eV": 2.04, "resistivity_times_mean_free_path_along_best_axis_1e-16_ohm_m2": 34.0, "resistivity_times_mean_free_path_along_worst_axis_1e-16_ohm_m2": 38.1}, "ground_state": {"method": "r²SCAN", "program": "dft", "energy_above_hull_meV_per_atom": 132, "magnetic_order": "none"}, "notes_on_the_results": {"notes": ["The plasma frequency is 1.74 eV in the ab plane and 2.04 along c, with a root mean square of 1.85. On their own k-mesh, these sums have 0.32 states per eV and atom at the Fermi level.", "The resistivity times λ is 38.1 × 10⁻¹⁶ Ω m² in the ab plane and 34.0 along c, with a harmonic mean of 36.6."]}, "run_times": {"this_property": ["r²SCAN single point with band energies, 6 runs (7 atoms, 512 k-points): from 21 s (bands at 90 k-points) to 42 s (bands at 320 k-points) on 4 vCPUs (Intel Xeon), summing to 3.2 min.", "r²SCAN single point with band energies, 5 runs (7 atoms, 512 k-points): from 6 s (bands at 550 k-points) to 28 s (bands at 1,267 k-points) on 16 vCPUs, summing to 84 s.", "BoltzTraP2, band interpolation and Boltzmann transport, 4 runs (7 atoms): from 6 s (6 bands, 90 irreducible k-points) to 28 s (7 bands, 1,430 irreducible k-points) on 4 vCPUs (AMD EPYC), summing to 50 s.", "BoltzTraP2, band interpolation and Boltzmann transport (7 atoms, 7 bands, 3,800 irreducible k-points): 67 s on 32 vCPUs (AMD EPYC).", "Together these used 74 vCPU-minutes."]}}